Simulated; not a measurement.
{"formula": "YbPd2Sn", "space_group": "Fm-3m", "property": "optical response and colour of a metal", "method": {"name": "r²SCAN", "program": "dft", "known_error": "In our tests on 21 metals, its reflectance near 633 nm missed the measured one by 4 percentage points in the median, but by 19 to 28 in copper, TiN and AuAl₂, and in an earlier test by 38 in VN."}, "notes": ["The spectrum is that of independent particles, without local fields or spin–orbit coupling. The free electrons' damping isn't calculated, but taken as 0.1 eV. The transitions between bands are smeared by 0.1 eV, and their lifetimes, which would smooth peaks and dips, are left out.", "A reflectance is a flat surface's at normal incidence, and the colour is that of its mirror reflection in daylight. They and ε are means over polarisations. The film is free-standing and has that mean ε, and the sunlight is AM1.5G. The sphere is far smaller than the wavelength, and a value for a range is a mean over photon energy. The dip is the lowest clear local minimum from 390 to 750 nm, and its place is only rough.", "These are the figures of the magnetic order that is given, and can change much with that order. The plasma energy and colour can be far off if the moments are false. Correlation, which makes the electrons of a narrow f band heavier, is left out, so the real plasma energies are probably lower. r²SCAN misplaces the f levels of Yb, so the transitions from or to them are unreliable.", "The lowest plasmon is taken as the first energy at which ε₁ rises through zero with an ε₂ under 2, or under 5 if that zero is sharp. The strongest peak of energy loss can lie far higher. Over 8 eV ε₁ often grazes zero, so the plasmon can be many eV wide, and another zero could have counted. Its energy hasn't been tested against measurement.", "The remaining notes are on the crystal's structure and ground state.", "A real form can lie above another if it is made at high pressure or temperature. DFT can also misrank two forms, as r²SCAN puts rutile above anatase, and hcp Co above bcc.", "r²SCAN binds trivalent Yb too weakly, by about 0.6 eV for each Yb atom beyond its usual error, and divalent YbCl₂ by 0.4, in our tests against measurement. It also puts Yb's filled 4f levels too high, which narrows the gap of a compound of divalent Yb or closes it.", "r²SCAN can give a metal moments that are too large, or that the real one lacks, and can choose the wrong order."], "caution": "The crystal's structure or ground state is in some doubt; see the notes after the results.", "values": {"unscreened_plasma_energy_of_free_electrons_eV": 5.29, "lowest_plasmon_eV": 13.49, "interband_onset_eV": null, "reflectance_percent": {"450 nm": 34, "550 nm": 60, "633 nm": 65, "650 nm": 65}, "permittivity_at_633_nm": {"ε1": -10, "ε2": 15}, "dip_in_reflectance": {"wavelength_nm": 440, "reflectance_percent": 32}, "interband_ε2": {"0.5 eV": 51, "0.75 eV": 29, "1 eV": 14, "1.25 eV": 11, "1.5 eV": 14, "2 eV": 13, "3 eV": 7.5, "5 eV": 8.2}, "plasmonic_quality_−ε1/ε2_at_633_nm": 0.66, "colour_CIELAB": {"L*": 82, "a*": -3, "b*": 25, "C*": 25}, "sunlight_absorbed_by_an_opaque_piece_percent": 38, "daylight_through_a_10_nm_film_percent": 40, "absorption_of_a_small_sphere_in_water_um2_per_um3": {"400 to 700 nm": 28, "700 to 1350 nm": 7.1}, "mean_interband_ε2_from_800_to_2500_nm": 21}, "structure": {"cell": {"a": 6.716}, "sites": [["Yb", "4a", 0, 0, 0], ["Pd", "8c", 0.25, 0.25, 0.25], ["Sn", "4b", 0.5, 0.5, 0.5]], "relaxed_in": "r²SCAN", "starting_structure": "a measured one from the Crystallography Open Database"}, "ground_state": {"method": "r²SCAN", "program": "dft", "energy_above_hull_meV_per_atom": 17, "magnetic_order": "ferromagnetic", "kind_of_order_is_decided_in_this_method": false}, "notes_on_the_results": {"notes": ["The mean ε₁ first rises through zero at 2.76 eV, but with an ε₂ of 5.9 that is too damped to count as a plasmon. The lowest zero that is sharp, or has little loss, is the plasmon at 13.49 eV.", "Up to 8 eV, the mean ε₂ of the transitions between bands has local peaks of 21 at 1.8 eV, 7.7 at 3.2 eV, 11 at 4.6 eV and 7.6 at 7.6 eV. It is already over 1 at 0.3 eV, the lowest energy that is looked at, so no onset is given. A clear window, in which it stays under 1 just above the plasmon, is looked for only where the plasmon lies under 5 eV.", "Between 0.5 and 5 eV, a small sphere of it in water absorbs with its most prominent peak at 3.68 eV, where its cross-section for each volume is 48 μm² per μm³ and ε is 0.17 + 5.9i. The sphere's plasmon needs ε₁ near −3.5 and a small ε₂.", "The remaining notes are on the crystal's structure and ground state.", "Its volume ends 8% larger than in the measured structure from which it began, which is beyond the usual error.", "The crystal lies 17 meV per atom above another structure of this formula, one built by analogy with a form of HoPd₂Sn, in space group P6_3/mmc.", "The magnetic order is undecided, since the lowest states are too close to rank with confidence."]}, "run_times": {"this_property": ["r²SCAN single point with independent-particle optics (4 atoms, 14×14×14 k-mesh, 38 empty bands, spin-polarised): 4.9 min on 4 vCPUs (AMD EPYC)."]}}